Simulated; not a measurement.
{"formula": "LiCe2MnSe5", "space_group": "Cmc2_1", "property": "a calculation that gave no result", "of": {"calculation": "relaxation and ground state"}, "method": {"name": "r²SCAN", "program": "dft"}, "structure": {"cell": {"a": 4.115, "b": 17.657, "c": 11.316}, "sites": [["Li", "4a", 0, 0.2182, 0], ["Ce", "4a", 0, 0.1123, 0.3016], ["Ce", "4a", 0, 0.1229, 0.685], ["Mn", "4a", 0, 0.4064, 0.4831], ["Se", "4a", 0, 0.0307, 0.0603], ["Se", "4a", 0, 0.2971, 0.3376], ["Se", "4a", 0, 0.3083, 0.6523], ["Se", "4a", 0, 0.3593, 0.9959], ["Se", "4a", 0, 0.4842, 0.2928]], "relaxed_in": null, "starting_structure": "a calculated one from the Alexandria database"}, "notes_on_the_results": {"notes": ["It was stopped before it finished."]}, "run_times": {"relaxation_and_ground_state": ["The learned potential PET-OMat, first guess at the structure, which DFT may not use (18 atoms): 9 s on 4 vCPUs (AMD EPYC).", "r²SCAN single point, 25 runs (spin-polarised): from 4.2 min (18 atoms, 80 k-points, light settings) to 68 min (36 atoms, 40 k-points, light settings) on 16 vCPUs (Intel Xeon), summing to 8.8 h.", "r²SCAN single point, 3 runs (36 atoms, spin-polarised): from 32 min (40 k-points, light settings) to 4.0 h (120 k-points) on 32 vCPUs, summing to 7.0 h.", "r²SCAN relaxation, with its SCF unconverged, 4 runs (spin-polarised): from 10 min (18 atoms, 120 k-points) to 35 min (36 atoms, 48 k-points) on 16 vCPUs (Intel Xeon), summing to 99 min.", "r²SCAN relaxation, 2 runs (18 atoms, spin-polarised): 35 min (240 k-points, 6 steps) and 82 min (120 k-points, 8 steps) on 16 vCPUs (Intel Xeon).", "r²SCAN relaxation, 3 runs (36 atoms, spin-polarised): from 2.1 h (48 k-points, 6 steps) to 4.3 h (48 k-points, 7 steps) on 32 vCPUs (Intel Xeon), summing to 9.5 h.", "r²SCAN single point, stopped by an error (36 atoms, 40 k-points, spin-polarised, light settings): 74 min on 16 vCPUs (Intel Xeon).", "r²SCAN single point, with its SCF unconverged, 3 runs (36 atoms, spin-polarised): from 18 min (40 k-points, light settings) to 72 min (120 k-points) on 16 vCPUs (Intel Xeon), summing to 2.7 h.", "r²SCAN single point with band energies, with its SCF unconverged, 2 runs (36 atoms, 120 k-points, bands at 102 k-points, spin-polarised): 74 min to 1.8 h each on 16 vCPUs (Intel Xeon).", "r²SCAN single point with band energies (36 atoms, 120 k-points, bands at 102 k-points, spin-polarised): 2.6 h on 32 vCPUs (Intel Xeon).", "Together these used 922 vCPU-hours."]}}